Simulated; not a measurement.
{"formula": "Ca8Mg2Sn", "space_group": "Immm", "property": "electric field gradients and quadrupole couplings", "method": {"name": "r²SCAN", "program": "dft", "known_error": "In our tests on 74 crystals, 83 quadrupole couplings of various elements lay typically 10% from the measured ones, and within 25% four times in five, though small ones can be far off."}, "notes": ["The gradients are for atoms at rest. Vzz is the tensor's principal value of largest size. A coupling is the size of eQVzz/h, for the isotope's tabulated quadrupole moment Q (Stone, IAEA, INDC(NDS)-0833, 2021). A site's number counts its element's sites in the structure's order.", "Spin–orbit coupling is left out, which can move the gradients at and beside Sn. In our tests it moved some heavy elements' by next to nothing, and Bi's in Bi₂Se₃ by over half."], "caution": "Some of these results are doubtful; see the notes after them.", "structure": {"cell": {"a": 5.687, "b": 7.969, "c": 17.384}, "sites": [["Ca", "4g", 0, 0.2606, 0], ["Ca", "4i", 0, 0, 0.1812], ["Ca", "8l", 0, 0.2366, 0.3582], ["Mg", "4j", 0.5, 0, 0.3169], ["Sn", "2b", 0, 0.5, 0.5]], "relaxed_in": "r²SCAN", "starting_structure": "a calculated one from the Alexandria database"}, "values": {"sites": {"Ca1": {"Vzz_1e21_V_per_m2": -1.51, "asymmetry": 0.03, "isotope": "43Ca", "quadrupole_coupling_size_MHz": 1.49, "highest_NQR_line_MHz": 0.32}, "Ca2": {"Vzz_1e21_V_per_m2": -0.73, "asymmetry": 0.41, "isotope": "43Ca", "quadrupole_coupling_size_MHz": 0.718, "highest_NQR_line_MHz": 0.151}, "Ca3": {"Vzz_1e21_V_per_m2": -1.55, "asymmetry": 0.44, "isotope": "43Ca", "quadrupole_coupling_size_MHz": 1.53, "highest_NQR_line_MHz": 0.321}, "Mg": {"Vzz_1e21_V_per_m2": -0.19, "asymmetry": 0.8, "Vzz_axis": "along c", "isotope": "25Mg", "quadrupole_coupling_size_MHz": 0.912, "highest_NQR_line_MHz": 0.249}, "Sn": {"Vzz_1e21_V_per_m2": -11.9, "asymmetry": 0.86}}}, "ground_state": {"method": "r²SCAN", "program": "dft", "energy_above_hull_meV_per_atom": 94, "magnetic_order": "none"}, "notes_on_the_results": {"notes": ["At Mg, a coarser mesh of k-points changes the gradient by 13%.", "At Ca1, Ca2, Ca3 and Sn, a coarser mesh of k-points may change the gradient by up to a quarter, or by 0.04 × 10²¹ V/m² where it is small.", "Where the asymmetry is near 1, Vzz's sign and axis say little.", "The remaining notes are on the crystal's structure and ground state.", "The crystal's relaxation moved far from the starting structure."]}, "run_times": {"this_property": ["r²SCAN single point with electric field gradients, 2 runs (11 atoms): 11 s (240 k-points) and 13 s (480 k-points) on 16 vCPUs (AMD EPYC)."]}}